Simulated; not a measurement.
{"formula": "SrCa5Mg3", "space_group": "P6_3/mcm", "property": "relaxed structure and formation energy", "method": {"name": "r²SCAN", "program": "dft", "known_error": "On alloys and other crystals with few anions or none in our tests, it missed measured formation enthalpies by 0.05 eV per atom and volumes by 1.5% on average. Its competing phases and elements may have used any of our builds. Put on one zero, their energies agreed within 0.13 meV per atom in nine of ten, but about one magnetic run in fifty ended in another state."}, "notes": ["A learned potential took the relaxation's first steps, and DFT finished it. No distortion of lower symmetry was looked for, except any that an order of spins or orbitals brings, so the crystal may be unstable against one.", "The hull is built from a list of measured and predicted phases of these elements, in the same method. Most of those were relaxed by a learned potential and then loosely by DFT, which in a few left the potential's cell as it was.", "The states at the Fermi level are averaged over about 0.1 eV.", "A label such as Ca1 counts that element's sites, in the structure's order.", "The formation energy is relative to fcc Sr (ferromagnetic in r²SCAN, unlike the real metal; the moments lower that metal by about 8 meV per Sr atom), fcc Ca and hcp Mg.", "Our list of phases has no other structure of this formula, so none was compared."], "values": {"formation_energy_eV_per_atom": -0.007, "energy_above_hull_meV_per_atom": 60, "cohesive_energy_eV_per_atom": 1.93, "band_gap_eV": 0.0, "states_at_fermi_level_per_eV_per_atom": 0.9, "unenhanced_sommerfeld_coefficient_mJ_per_K2_per_mol_of_atoms": 2.13, "density_g_per_cm3": 1.82, "volume_Å3_per_atom": 36.57, "magnetic_order": "none", "dimensions_of_bonding": 3, "is_polar": false, "nearest_neighbours_Å": {"Ca–Mg": 3.34, "Ca–Ca": 3.64, "Sr–Sr": 3.64}, "neighbours": {"Sr": "2 Sr at 3.64 Å, 6 Mg at 3.87 Å and 6 Ca at 3.91 Å", "Ca1": "8 Ca (2 at 3.64 and 6 at 3.84 Å) and 6 Mg at 3.86 Å", "Ca2": "5 Mg (1 at 3.34, 2 at 3.44 and 2 at 3.64 Å), 4 Ca at 3.84 Å and 2 Sr at 3.91 Å", "Mg": "9 Ca at 3.34 to 3.86 Å and 2 Sr at 3.87 Å"}, "lowest_mixture_of_other_formulas": [{"formula": "CaMg2", "space_group": "P6_3/mmc", "share_of_atoms": 0.5, "formation_energy_eV_per_atom": -0.131, "structure_is_from": "the Materials Project"}, {"formula": "Ca", "share_of_atoms": 0.333}, {"formula": "Sr2Ca", "space_group": "P-3m1", "share_of_atoms": 0.167, "formation_energy_eV_per_atom": -0.01, "structure_is_from": "our own calculations"}], "energy_above_that_mixture_meV_per_atom": 60}, "structure": {"cell": {"a": 10.222, "c": 7.274}, "sites": [["Sr", "2b", 0, 0, 0], ["Ca", "4d", "1/3", "2/3", 0], ["Ca", "6g", 0.3385, 0, 0.25], ["Mg", "6g", 0.6657, 0, 0.25]], "relaxed_in": "r²SCAN", "before_relaxation": {"source": "a calculated one from the Alexandria database", "space_group": "P6_3/mcm", "cell": {"a": 10.172, "c": 7.262}, "sites": [["Sr", "2b", 0, 0, 0], ["Ca", "4d", "1/3", "2/3", 0], ["Ca", "6g", 0.3386, 0, 0.25], ["Mg", "6g", 0.6659, 0, 0.25]]}}, "notes_on_the_results": {"notes": ["No moments survive from a start with parallel spins."]}, "run_times": {"relaxation_and_ground_state": ["The learned potential PET-MAD, first guess at the structure, which DFT may not use (18 atoms): 13 s on 4 vCPUs (AMD EPYC).", "r²SCAN single point, 2 runs (18 atoms): 10 s (80 k-points, light settings) and 23 s (3×3×3 k-mesh, spin-polarised) on 4 vCPUs (AMD EPYC).", "r²SCAN single point (18 atoms, 80 k-points, spin-polarised, light settings): 8 s on 16 vCPUs (AMD EPYC).", "r²SCAN relaxation, 2 runs (18 atoms): 14 s (175 k-points, 2 steps) and 16 s (80 k-points, 5 steps) on 16 vCPUs (Intel Xeon).", "r²SCAN single point with band energies (18 atoms, 96 k-points, bands at 64 k-points): 12 s on 16 vCPUs (AMD EPYC).", "Together these used 16 vCPU-minutes."]}}